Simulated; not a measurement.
{"formula": "Cs2SO4", "space_group": "Pnma", "property": "point defect", "of": {"defect": "Ho on Cs's site", "site_is_one_of": [["Cs", "4c", 0.0121, 0.25, 0.1982], ["Cs", "4c", 0.3264, 0.25, 0.9086]]}, "method": {"name": "r²SCAN supercell at one k-point, searched from several starting structures in PBEsol, corrected for its size, and set against HSE06's band edges, with the 4f electrons of Ho held in the core, as many as Ho³⁺ has", "program": "VASP 6.6.1, with our DFT code for the band edges and the permittivity, and pydefect 0.10.1 for the correction", "known_error": "This sort of defect wasn't checked systematically, but donors' levels deeper than 0.1 eV were 0.4 eV from measured ones on average, and anion vacancies' 0.6 eV; any level at which the 4f shell of Ho gains or loses an electron is missing, and so is any charge that needs one; formation energies were 0.5 eV off for Schottky and Frenkel pairs, nearly all in halides, and a like calculation of neutral oxygen vacancies was 0.8 eV off."}, "notes": ["Charges from +2 to −4 were calculated, in a supercell of 56 atoms whose images lie 10.4 Å apart. There, at one mean-value k-point, away from Γ, VASP relaxed 28 defect structures with PBEsol, and then, with r²SCAN, the best at each charge that the defect held. A relaxation stops, often at its first step in the second functional, once it is predicted to gain under 4 meV more in the first or 8 meV in the second, and that gain is counted. One that runs out of steps may have up to 50 meV left. The size correction (after Kumagai and Oba) uses a static permittivity of 6.4 to 7.0 by axis.", "Only the nearest neighbours are listed, so longer bonds may be left out.", "The remaining notes are on the crystal's structure and ground state.", "The gap in r²SCAN is typically 20 to 30% too narrow, by our tests."], "caution": "The crystal's structure or ground state is in some doubt; see the notes after the results.", "values": {"stable_charges": null, "transition_levels": null, "formation_energy_with_fermi_level_at_valence_band_top_eV": null, "formation_energy_with_fermi_level_in_mid_gap_eV": null}, "structure": {"cell": {"a": 8.279, "b": 6.259, "c": 10.962}, "sites": [["Cs", "4c", 0.0121, 0.25, 0.1982], ["Cs", "4c", 0.3264, 0.25, 0.9086], ["S", "4c", 0.2587, 0.25, 0.5828], ["O", "4c", 0.2026, 0.25, 0.4536], ["O", "4c", 0.4376, 0.25, 0.5881], ["O", "8d", 0.1949, 0.056, 0.6448]], "relaxed_in": "r²SCAN", "starting_structure": "a measured one from the Crystallography Open Database"}, "ground_state": {"method": "r²SCAN", "program": "our DFT code", "energy_above_hull_meV_per_atom": 0, "magnetic_order": "none"}, "notes_on_the_results": {"notes": ["The band edges are HSE06's, by our DFT code, 7.0 eV apart. Aligned by the mean electrostatic potential, HSE06's valence-band top lies 0.84 eV below r²SCAN's, and its conduction-band bottom 0.15 eV above r²SCAN's, whose gap is 6.03 eV with the supercell's settings. Unless it is said below, a deep level stays put while those edges move, so its depth changes by that edge's shift.", "The defect's levels aren't settled, since at a charge of +2, −1, −3 and −4 the whole cell rearranged.", "The study goes on without counting those runs of the defect, so none of the numbers below is settled. That leaves no calculated state at a charge of +2, −1, −3 and −4, though one there may be stable. It may lie far lower, so any formation energy below may be far too high, and any charge beyond those that were calculated is a guess. As the Fermi level rises through the gap, the defect's charge goes from +1 to −2. (+1/−2) isn't settled: at a charge of −1, a state that holds its hole may be missing. Whatever that state's energy, the charges 0 and −2 cross 5.35 eV above the valence-band top and 1.66 eV below the conduction-band bottom. The charge of +1 may not be stable at all, since the state at a charge of −1 may lie lower.", "At a charge of +1, with one unpaired electron and 88% of the atoms' spin on one Ho, it has 5 O at 2.20 to 2.40 Å and 1 S at 2.94 Å, where Cs had 9 O at 3.06 to 3.38 Å and 1 S at 3.73 Å (of which 4 O are now 4.10 to 4.59 Å away), and lies 1.3 Å off the site. At a charge of −2, it has 4 O at 1.93 to 2.76 Å and 1 S at 3.18 Å, where Cs had 9 O at 3.06 to 3.38 Å and 1 S at 3.73 Å (of which 5 O are now 3.36 to 4.60 Å away), and lies 1.2 Å off the site, and one O atom has moved 1.7 Å towards the defect's site.", "Formation energy, not settled: 5.14 eV with the Fermi level in mid-gap (1.63 eV at the valence-band top and 4.18 eV at the conduction-band bottom), under the conditions of growth that favour the defect most, with chemical potentials, counted from the elements at 0 K, of −6.49 eV for Ho and −2.46 eV for Cs, in equilibrium with solid Ho₂O₂S from the Materials Project and solid Ho₂O₂(SO₄) (structure by analogy).", "At a charge of 0 the defect can capture a hole from the valence-band top, which frees 5.88 eV. Its luminescence isn't settled, since its levels aren't, so these numbers are only for information. The atoms then move, by 7.4 amu^½ Å in mass-weighted distance, and give 0.89 eV to phonons, so the emission peaks at 4.99 eV. Of that relaxation, 0.47 eV is the correction for the cell's size, mostly for the ions' polarisation beyond it. The motion and its forces are only those within the cell. By the forces that set off that motion, the phonons' mean energy is 45 meV, and so the Huang–Rhys factor is 20. That makes the band 0.47 eV wide at half its height in the cold, and 0.56 eV at 300 K. The two states' parabolas cross 7.0 eV up, which is the classical barrier to capture without light. Any error in HSE06's gap passes into these energies. This capture is at the level (+1/0), 5.88 eV above the valence-band top and 1.14 eV below the conduction-band bottom. That isn't among the levels above, since the state at a charge of 0 misses being stable by 0.35 eV where it comes nearest. In that state, it has 5 O at 2.24 to 2.50 Å and 1 S at 2.95 Å, where Cs had 9 O at 3.06 to 3.38 Å and 1 S at 3.73 Å (of which 4 O are now 4.31 to 4.78 Å away), and lies 1.4 Å off the site, and one Cs atom has moved 0.9 Å towards the defect's site.", "At a charge of +2, 0, −1, −2, −3 and −4 at least one starting structure didn't settle, or rearranged the whole cell, and is left out. It didn't settle on every site, so a lower one may have been missed. The 4f electrons of Ho are held in the core, so any band edge, level or trapping that they would bring is left out.", "These further numbers aren't settled. States at a charge of +2, −1, −3 and −4 aren't counted, since the whole cell rearranged. If they are counted, then by r²SCAN's own states, at +2, +1, 0, −1, −2, −3 and −4, (+2/−1) lies 2.26 eV below the conduction-band bottom, (−1/−4) lies 0.37 eV below the conduction-band bottom, (−1/−2) lies 0.57 eV inside the conduction band and the uncounted state at a charge of −3 misses being stable by 2.19 eV. The formation energy in mid-gap is then 3.37 eV, under the conditions of growth that favour the defect most.", "The remaining notes are on the crystal's structure and ground state.", "Learned potentials relaxed some other structures of this formula and put them higher, and DFT didn't calculate them, so one may still be lower."]}, "run_times": {"this_property": ["Our DFT code, r²SCAN single point (28 atoms, 24 k-points): 21 s on 4 vCPUs (Intel Xeon).", "Our DFT code, HSE06 single point with band energies (28 atoms, 12 k-points, bands at 1 k-point): 99 s on 16 vCPUs (Intel Xeon).", "Our DFT code, r²SCAN single point with band energies (28 atoms, 54 k-points, bands at 4 k-points): 9 s on 16 vCPUs (AMD EPYC).", "Our DFT code, r²SCAN DFPT Γ-point phonons, permittivity and Born charges with their ground state (28 atoms, 24 k-points, further k-points of its own for the field's response): 76 s on 16 vCPUs (AMD EPYC).", "pydefect, finite-size charge corrections, 31 runs: 1 to 3 s each on 4 vCPUs, summing to 76 s.", "Its runs, timed or not, include those on the perfect crystal, and any on an element, but not those behind its hull of competing phases."]}}